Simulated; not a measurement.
{"formula": "LaVN3", "space_group": "P1", "property": "electric field gradients and quadrupole couplings", "method": {"name": "r²SCAN", "program": "dft", "known_error": "In our tests on 74 crystals, 83 quadrupole couplings of various elements lay typically 10% from the measured ones, and within 25% four times in five, though small ones can be far off."}, "notes": ["The gradients are for atoms at rest. Vzz is the tensor's principal value of largest size. A coupling is the size of eQVzz/h, for the isotope's tabulated quadrupole moment Q (Stone, IAEA, INDC(NDS)-0833, 2021). A site's number counts its element's sites in the structure's order.", "The remaining notes are on the crystal's structure and ground state.", "The gap in r²SCAN is typically 20 to 30% too narrow, by our tests."], "caution": "Some of these results are doubtful; see the notes after them.", "structure": {"cell": {"a": 3.886, "b": 5.56, "c": 7.179, "alpha": 69.41, "beta": 84.16, "gamma": 89.3}, "sites": [["La", "1a", 0, 0, 0], ["La", "1a", 0.3984, 0.6735, 0.5982], ["V", "1a", 0.5015, 0.4671, 0.0692], ["V", "1a", 0.8787, 0.1902, 0.4084], ["N", "1a", 0.1456, 0.2172, 0.6044], ["N", "1a", 0.4471, 0.2218, 0.495], ["N", "1a", 0.5132, 0.7759, 0.9066], ["N", "1a", 0.5174, 0.3007, 0.9111], ["N", "1a", 0.9206, 0.8749, 0.3935], ["N", "1a", 0.9738, 0.4281, 0.1539]], "relaxed_in": "r²SCAN", "starting_structure": "a calculated one from the Alexandria database"}, "values": {"sites": {"La1": {"Vzz_1e21_V_per_m2": -8.59, "asymmetry": 0.46, "isotope": "139La", "quadrupole_coupling_size_MHz": 42.8, "highest_NQR_line_MHz": 8.97}, "La2": {"Vzz_1e21_V_per_m2": 14.7, "asymmetry": 0.6, "isotope": "139La", "quadrupole_coupling_size_MHz": 73.1, "highest_NQR_line_MHz": 15.1}, "V1": {"Vzz_1e21_V_per_m2": 4.55, "asymmetry": 0.11, "Vzz_axis": "at 46° to its shortest bond (to N)", "isotope": "51V", "quadrupole_coupling_size_MHz": 5.72, "highest_NQR_line_MHz": 1.22}, "V2": {"Vzz_1e21_V_per_m2": 3.91, "asymmetry": 0.52, "Vzz_axis": "at 39° to its shortest bond (to N)", "isotope": "51V", "quadrupole_coupling_size_MHz": 4.91, "highest_NQR_line_MHz": 1.02}, "N1": {"Vzz_1e21_V_per_m2": 6.66, "asymmetry": 0.22, "isotope": "14N", "quadrupole_coupling_size_MHz": 3.29, "highest_NQR_line_MHz": 2.65}, "N2": {"Vzz_1e21_V_per_m2": 2.71, "asymmetry": 0.98, "isotope": "14N", "quadrupole_coupling_size_MHz": 1.34, "highest_NQR_line_MHz": 1.33}, "N3": {"Vzz_1e21_V_per_m2": -2.24, "asymmetry": 0.74, "isotope": "14N", "quadrupole_coupling_size_MHz": 1.11, "highest_NQR_line_MHz": 1.04}, "N4": {"Vzz_1e21_V_per_m2": -2.0, "asymmetry": 0.66, "isotope": "14N", "quadrupole_coupling_size_MHz": 0.991, "highest_NQR_line_MHz": 0.906}, "N5": {"Vzz_1e21_V_per_m2": -1.27, "asymmetry": 0.67, "isotope": "14N", "quadrupole_coupling_size_MHz": 0.625, "highest_NQR_line_MHz": 0.574}, "N6": {"Vzz_1e21_V_per_m2": -1.54, "asymmetry": 0.6, "isotope": "14N", "quadrupole_coupling_size_MHz": 0.76, "highest_NQR_line_MHz": 0.684}}}, "ground_state": {"method": "r²SCAN", "program": "dft", "energy_above_hull_meV_per_atom": 80, "magnetic_order": "none"}, "notes_on_the_results": {"notes": ["By Löwdin's projections, V1's d orbitals hold 3.56 electrons, and dxy + dx²−y² − (dxz + dyz)/2 − dz² is +0.02, with z along the axis of Vzz; V2's d orbitals hold 3.58 electrons, and dxy + dx²−y² − (dxz + dyz)/2 − dz² is +0.06, with z along the axis of Vzz. These counts move charge from anions to cations, so they compare only between sites with like neighbours, and to about 0.03 electron. A positive imbalance makes Vzz more positive, but uneven p orbitals, which aren't counted, often outweigh it.", "Where the asymmetry is near 1, Vzz's sign and axis say little.", "The remaining notes are on the crystal's structure and ground state.", "Another structure of this formula, one from the Materials Project in space group P1 too but with its atoms arranged differently, lies 28 meV per atom below the crystal."]}, "run_times": {"this_property": ["r²SCAN single point with electric field gradients (10 atoms, 300 k-points): 12 s on 16 vCPUs (AMD EPYC).", "r²SCAN single point (10 atoms, 300 k-points): 13 s on 16 vCPUs (AMD EPYC).", "Together these used 6.7 vCPU-minutes."]}}